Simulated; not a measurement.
{"material": "amorphous Ta₅₈Si₂₉Zr₁₃ oxide", "family": "optical oxide films and glasses", "design": {"base": "Ta", "second": "Si", "second_percent": 29, "third": "Zr", "third_percent": 13, "fourth": null, "fourth_percent": 0}, "nominal_atomic_percent": {"O": 69.6, "Si": 8.81, "Ta": 17.63, "Zr": 3.95}, "method": "One cell of this glass, which learned potentials quenched from the melt and DFT then relaxed. One cell's values scatter about the glass's. Springs kept the hot anions from pairing. So fast a quench leaves more disorder than a real glass has, and the composition may really crystallise or unmix. VASP then calculated the cells in r²SCAN+rVV10 at one k-point, without spin. A cell counts as relaxed if no force is over 0.15 eV/Å. A learned potential proposes how the ions follow a strain or a field, and directions in which it slides are pinned. That can leave one cell's modulus a fifth too high. The moduli are Voigt's averages, an upper bound. Neighbours are counted within 1.32 times the cation's usual distance to its three nearest anions, and their means are over the cations. The mean bond length averages each kind of bond's median. The formation energy is from the elements' crystals and molecules, whose runs had their own cutoff and k-meshes, with no correction. The electrons' responses are plain r²SCAN's. The spectrum is of independent electrons on a finer mesh, with the empty bands raised by HSE06's shift. Tauc's line is fitted where α is 30,000 to 200,000 per cm, and no gap is given where it ends well below the cells' lowest transitions. The index is at 633 nm, from ε∞ in a finite field, with that spectrum's dispersion.", "check_against_measurements": {"summary": "Against measurements on dense films and bulk glasses of oxides and oxynitrides, this method's mean error, and its root-mean-square error in a change, were: density 1% low and 5% (45 cases); Young's modulus 18% low and 21% (29 cases); index 1% high and 3% (34 cases); dielectric constant κ 3% low and 37% (76 cases); Tauc gap 13% low and 23% (31 cases, and 1 with no value). Over amorphous materials of all sorts, they were 1% high and 2% for 50 bond lengths, and 1% high and 13% for 53 coordination numbers. No formation energy or thermal conductivity was compared.", "properties": {"density": {"bar": "met", "least_change_taken_as_resolved": "12%"}, "Young's modulus": {"bar": "missed, with an error in a change of 21% (23% among films), against a bar of 11% and 64% for predicting no change", "least_change_taken_as_resolved": "26%"}, "refractive index": {"bar": "missed, with an error in a change of 4.1% among films, against a bar of 3.5% and 19% for predicting no change", "least_change_taken_as_resolved": "7%"}, "dielectric constant κ": {"bar": "missed, with an error in a change of 37% (45% among films), against a bar of 15% and 90% for predicting no change", "least_change_taken_as_resolved": "57%"}, "Tauc gap": {"bar": "missed, with an error in a change of 23%, against a bar of 9% and 39% for predicting no change", "least_change_taken_as_resolved": "26%"}, "mean bond length": {"bar": "missed, with an error in a change of 2.7% among films, against a bar of 2% and 22% for predicting no change", "least_change_taken_as_resolved": "4%"}, "mean coordination number": {"bar": "missed, with an error in a change of 13% (15% among films), against a bar of 10% and 69% for predicting no change", "least_change_taken_as_resolved": "17%"}}}, "atoms_in_the_cell": {"O": 71, "Si": 9, "Ta": 18, "Zr": 4}, "density_g_per_cm3": 6.087, "youngs_modulus_gpa": 111.437, "mean_coordination": 5.29, "mean_bond_length_angstrom": 1.911, "formation_energy_ev_per_atom": -3.093, "bulk_modulus_gpa": 81.94, "shear_modulus_gpa": 43.758, "failures": [], "structure_from_the_learned_potential": {"cubic_cell_side_angstrom": 11.151, "positions_angstrom": {"O": [[3.033, 7.141, 7.321], [2.272, 4.564, 8.258], [3.507, 10.843, 8.795], [6.389, 1.176, 4.06], [9.634, 6.447, 5.737], [10.254, 9.086, 10.571], [10.186, 3.64, 5.67], [1.006, 0.019, 8.408], [7.24, 6.319, 4.305], [2.298, 9.543, 6.646], [3.236, 10.965, 0.586], [8.933, 11.039, 3.435], [1.989, 0.846, 5.296], [0.491, 6.86, 10.775], [3.362, 9.115, 2.709], [1.287, 7.43, 3.85], [2.927, 3.629, 5.797], [4.448, 0.547, 6.307], [4.498, 7.735, 4.757], [5.307, 4.659, 5.799], [4.938, 8.226, 8.741], [5.813, 0.371, 10.503], [9.509, 10.799, 8.429], [6.657, 2.357, 6.694], [0.965, 3.548, 3.775], [2.858, 1.879, 10.174], [9.35, 5.283, 3.299], [6.872, 4.047, 1.462], [4.736, 3.434, 3.598], [7.614, 3.505, 4.153], [5.17, 5.719, 8.135], [4.489, 3.084, 7.935], [4.619, 2.191, 1.114], [7.935, 9.903, 1.025], [9.066, 3.803, 10.825], [6.268, 9.961, 4.714], [5.254, 10.691, 1.797], [9.566, 9.279, 5.827], [1.623, 9.381, 10.816], [0.527, 0.819, 10.955], [3.187, 6.583, 9.828], [6.754, 3.865, 9.341], [0.654, 7.513, 6.345], [7.081, 8.395, 3.004], [5.745, 5.863, 10.906], [0.889, 3.589, 10.879], [0.223, 9.825, 4.407], [1.835, 2.063, 1.943], [8.215, 6.029, 9.387], [9.745, 7.886, 3.177], [4.866, 6.649, 2.269], [10.504, 2.112, 8.914], [3.253, 5.505, 4.11], [7.93, 4.93, 6.905], [6.425, 10.564, 7.485], [9.301, 8.068, 8.02], [8.257, 0.078, 6.05], [3.256, 4.653, 0.313], [10.828, 5.494, 8.517], [4.45, 8.593, 0.308], [9.05, 0.917, 10.843], [10.44, 2.527, 1.668], [7.099, 8.192, 6.519], [11.029, 1.381, 3.949], [8.169, 6.39, 0.909], [7.524, 9.502, 9.363], [0.986, 8.293, 8.672], [6.899, 1.338, 1.672], [2.018, 2.102, 7.445], [2.503, 6.819, 1.522], [10.71, 1.009, 6.487]], "Si": [[0.53, 8.356, 10.229], [0.451, 2.4, 2.756], [1.773, 8.141, 7.282], [10.691, 0.735, 8.116], [4.092, 4.35, 4.809], [5.559, 0.89, 0.822], [4.111, 6.871, 8.498], [3.939, 9.732, 1.365], [2.999, 3.4, 7.475]], "Ta": [[2.845, 2.861, 0.557], [10.017, 11.046, 4.91], [2.682, 0.222, 6.881], [9.287, 6.216, 7.857], [6.08, 4.126, 7.577], [10.304, 2.412, 10.876], [8.854, 4.742, 5.068], [6.337, 0.721, 5.921], [2.006, 0.024, 10.234], [10.9, 7.993, 4.757], [8.235, 9.561, 7.343], [3.107, 7.216, 3.265], [8.781, 10.228, 10.605], [8.327, 6.79, 2.696], [6.416, 2.927, 2.867], [7.45, 4.958, 10.812], [6.285, 8.012, 4.803], [4.187, 6.604, 0.538]], "Zr": [[7.106, 10.535, 2.869], [0.86, 2.573, 5.508], [1.334, 5.297, 9.873], [5.378, 10.066, 9.152]]}}, "structure_relaxed_by_dft": {"cubic_cell_side_angstrom": 11.098, "positions_angstrom": {"O": [[2.958, 7.014, 7.266], [2.281, 4.516, 8.264], [3.497, 10.794, 8.733], [6.326, 1.158, 4.003], [9.536, 6.418, 5.668], [10.234, 9.121, 10.515], [10.067, 3.608, 5.645], [0.979, 11.092, 8.383], [7.192, 6.25, 4.275], [2.272, 9.453, 6.605], [3.286, 10.974, 0.574], [8.92, 11.002, 3.383], [1.941, 0.855, 5.263], [0.46, 6.858, 10.791], [3.321, 9.083, 2.676], [1.286, 7.395, 3.885], [2.904, 3.603, 5.802], [4.4, 0.55, 6.238], [4.45, 7.711, 4.766], [5.291, 4.611, 5.769], [4.863, 8.147, 8.633], [5.83, 0.349, 10.43], [9.417, 10.789, 8.413], [6.64, 2.326, 6.653], [0.956, 3.593, 3.8], [2.918, 1.886, 10.125], [9.305, 5.233, 3.257], [6.823, 4.04, 1.397], [4.65, 3.38, 3.577], [7.512, 3.474, 4.071], [5.114, 5.628, 8.115], [4.484, 3.005, 7.908], [4.639, 2.162, 1.176], [7.906, 9.831, 1.011], [9.098, 3.867, 10.767], [6.264, 9.898, 4.712], [5.267, 10.6, 1.782], [9.501, 9.24, 5.781], [1.661, 9.372, 10.821], [0.567, 0.882, 10.904], [3.134, 6.526, 9.804], [6.743, 3.793, 9.316], [0.553, 7.453, 6.375], [7.065, 8.344, 3.013], [5.763, 5.916, 10.796], [0.974, 3.615, 10.875], [0.234, 9.781, 4.391], [1.864, 2.087, 1.992], [8.161, 6.013, 9.284], [9.714, 7.852, 3.131], [4.888, 6.685, 2.269], [10.475, 2.144, 8.88], [3.237, 5.48, 4.095], [7.862, 4.923, 6.861], [6.365, 10.491, 7.441], [9.291, 8.07, 7.986], [8.218, 0.086, 6.015], [3.449, 4.611, 0.431], [10.766, 5.47, 8.448], [4.44, 8.581, 0.248], [9.004, 0.96, 10.818], [10.411, 2.559, 1.68], [7.082, 8.103, 6.51], [10.975, 1.419, 3.956], [8.168, 6.389, 0.858], [7.47, 9.42, 9.308], [1.029, 8.233, 8.688], [6.905, 1.304, 1.63], [1.992, 2.065, 7.445], [2.498, 6.763, 1.518], [10.646, 1.011, 6.47]], "Si": [[0.555, 8.353, 10.238], [0.47, 2.433, 2.775], [1.733, 8.061, 7.255], [10.627, 0.752, 8.094], [4.058, 4.309, 4.795], [5.539, 0.856, 0.803], [4.044, 6.774, 8.447], [3.926, 9.691, 1.34], [2.995, 3.348, 7.478]], "Ta": [[2.84, 2.879, 0.571], [9.984, 11.014, 4.879], [2.639, 0.197, 6.827], [9.237, 6.23, 7.759], [6.068, 4.065, 7.539], [10.273, 2.416, 10.844], [8.716, 4.688, 5.0], [6.281, 0.692, 5.867], [2.037, 0.059, 10.168], [10.812, 7.949, 4.743], [8.176, 9.531, 7.295], [3.086, 7.192, 3.259], [8.726, 10.208, 10.531], [8.293, 6.748, 2.652], [6.307, 2.879, 2.77], [7.437, 4.944, 10.724], [6.25, 7.94, 4.797], [4.203, 6.562, 0.542]], "Zr": [[7.1, 10.472, 2.857], [0.826, 2.611, 5.526], [1.249, 5.318, 9.794], [5.34, 9.951, 9.13]]}}, "run_times": ["melt and quench on the learned potential PET-MAD-S 1.6 (with VASP's single points, to correct its pressure), 6 runs (102 atoms): 6,006 to 14,005 s each on 4 vCPUs (AMD EPYC).", "r²SCAN+rVV10 relaxation in VASP, 6 runs (102 atoms): 381 to 3,544 s each on 16 vCPUs (AMD EPYC, Intel Xeon).", "r²SCAN response to a field in VASP, 4 runs (102 atoms): 2,069 to 3,937 s each on 16 vCPUs (AMD EPYC).", "r²SCAN+rVV10 force constants in VASP, 4 runs (102 atoms): 415 to 775 s each on 16 vCPUs (AMD EPYC).", "r²SCAN+rVV10 elastic constants in VASP, 5 runs (102 atoms): 509 to 1,485 s each on 16 vCPUs (AMD EPYC, Intel Xeon).", "HSE06 levels in VASP, 4 runs (102 atoms): 176 to 338 s each on 16 vCPUs (AMD EPYC, Intel Xeon).", "r²SCAN optical spectrum in VASP, 4 runs (102 atoms): 667 to 1,078 s each on 16 vCPUs (AMD EPYC).", "r²SCAN+rVV10 elastic constants in VASP, with no result: 889 s on 16 vCPUs (AMD EPYC).", "r²SCAN response to a field in VASP (again, by damped steps, as the Born charges had missed their sum rule) (102 atoms): 2,712 s on 16 vCPUs (AMD EPYC)."]}